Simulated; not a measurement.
{"series": "Knocking atoms off Si(111), with one H on each top Si atom, then modified (H replaced by Cl: 3 in the cell, or 2.6 per nm²), along the normal", "what_changes": "the kicked atoms", "about": "These values are gathered from the members' own records, and the series may have further members that aren't given here. A pair of members is compared in the methods that have both. The methods disagree on it if two put it in opposite orders, each by more than any stated margin, and it's otherwise too close to tell if one is within that margin. Signs are counted likewise. A percentage is null where the mean size is within the margin. Agreement between methods doesn't show that they're right.", "quantities": [{"quantity": "the least kick that takes it off, in eV", "methods_and_checks": ["Molecular dynamics in r²SCAN in VASP, on few k-points, with each threshold found to within 3%. Where surfaces are compared, each has one site, chosen for its few bonds to the host, and beside a foreign atom if any is. It needn't be the easiest site. A group's atoms all get the same velocity, and the threshold for a recoil of just one of them could be quite different. A sample was searched again in other functionals. Three thresholds in r²SCAN were checked against electron-beam damage. A threshold's largest part is the energy to free an atom, which was checked by 24 elements' cohesive energies, without zero-point or spin–orbit terms. In r²SCAN those are a mean of 0.36 eV (6%) off, and the differences between elements 0.51 eV (25%), of which 94% have the right sign. The three thresholds meet the marks that were set beforehand, but those differences miss theirs, of 20%, so a comparison between elemental solids is rough."], "members": [{"member": "Cl from atom 67, with 1 bond to Si", "r²SCAN": 4.8}, {"member": "SiCl from atom 56, with 3 bonds to Si", "r²SCAN": 9.15}]}, {"quantity": "the frozen removal energy, in eV", "methods_and_checks": ["In VASP, on few k-points. The energy to take the kicked atoms far away with every atom frozen, theirs and the slab's, as single points on the r²SCAN structure. The slab and the free atoms are each neutral, and each the lowest that a few starting spins led to. The other methods start from r²SCAN's electronic states, and only rVV10 has long-range dispersion. Nothing relaxes, so it's more than a desorption energy. It can't be measured."], "members": [{"member": "Cl from atom 67, with 1 bond to Si", "r²SCAN": 4.14, "r²SCAN+rVV10": 4.25, "PBEsol": 4.42, "RPBE": 3.9, "HSE06": 4.15}, {"member": "SiCl from atom 56, with 3 bonds to Si", "r²SCAN": 6.29, "r²SCAN+rVV10": 6.53, "PBEsol": 6.12, "RPBE": 5.34, "HSE06": 6.41}], "agreement": {"margin": 0.1, "all methods": {"on_each_member's_sign": {"agree": 2, "disagree": 0}, "on_each_pair's_order": {"agree": 1, "disagree": 0}}, "r²SCAN+rVV10 against r²SCAN": {"on_each_member's_sign": {"agree": 2, "disagree": 0}, "on_each_pair's_order": {"agree": 1, "disagree": 0}, "mean_difference": 0.175, "mean_absolute_difference_as_percent_of_the_mean_size": 3.4, "mean_absolute_difference_in_changes_between_members_as_percent_of_their_mean_size": 6.0}, "PBEsol against r²SCAN": {"on_each_member's_sign": {"agree": 2, "disagree": 0}, "on_each_pair's_order": {"agree": 1, "disagree": 0}, "mean_difference": 0.055, "mean_absolute_difference_as_percent_of_the_mean_size": 4.3, "mean_absolute_difference_in_changes_between_members_as_percent_of_their_mean_size": 20.9}, "RPBE against r²SCAN": {"on_each_member's_sign": {"agree": 2, "disagree": 0}, "on_each_pair's_order": {"agree": 1, "disagree": 0}, "mean_difference": -0.595, "mean_absolute_difference_as_percent_of_the_mean_size": 11.4, "mean_absolute_difference_in_changes_between_members_as_percent_of_their_mean_size": 33.0}, "HSE06 against r²SCAN": {"on_each_member's_sign": {"agree": 2, "disagree": 0}, "on_each_pair's_order": {"agree": 1, "disagree": 0}, "mean_difference": 0.065, "mean_absolute_difference_as_percent_of_the_mean_size": 1.2, "mean_absolute_difference_in_changes_between_members_as_percent_of_their_mean_size": 5.1}}}]}